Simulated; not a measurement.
{"formula": "Y2Ti3Si4", "space_group": "P2_1/c", "property": "Bader charges", "method": {"name": "r²SCAN, with Bader's analysis of the density", "program": "our DFT code", "known_error": "In our tests on over 100 crystals, our DFT code's and VASP's mean charges of an element differed by 0.01 e in the median, and by about 0.3 e at most, in perchlorates, where our DFT code's match a calculation with all the electrons."}, "notes": ["Sites are numbered by element in the order of the structure's list, and are given only where an element's atoms differ by 0.05 e or more.", "A Bader charge is not an oxidation state: in a salt it's usually smaller, and in an alloy it also counts how the atoms share the space.", "Our own script averages the atoms' charges, and gives any maximum of the density on a bond between two like atoms of a non-metal or metalloid to those atoms.", "Electrons between the atoms, as in an electride, count as an atom's unless the density has a maximum there."], "caution": "The crystal's structure or ground state is in some doubt; see the notes after the results.", "structure": {"cell": {"a": 7.051, "b": 7.051, "c": 6.852, "beta": 108.88}, "sites": [["Y", "4e", 0.3096, 0.1694, 0.4327], ["Ti", "2a", 0, 0, 0], ["Ti", "4e", 0.2429, 0.6763, 0.2506], ["Si", "4e", 0.0022, 0.1238, 0.63], ["Si", "4e", 0.4164, 0.5403, 0.6298]], "relaxed_in": "r²SCAN", "starting_structure": "a calculated one from the Alexandria database"}, "values": {"mean_charges_e": {"Y": 1.55, "Ti": 1.2, "Si": -1.68}, "charges_of_unlike_sites_e": {"Ti1": 1.16, "Ti2": 1.22}, "mean_basin_volumes_Å3": {"Y": 15.1, "Ti": 11.7, "Si": 23.9}}, "ground_state": {"method": "r²SCAN", "program": "our DFT code", "energy_above_hull_meV_per_atom": 0, "magnetic_order": "ferromagnetic"}, "notes_on_the_results": {"notes": ["The remaining notes are on the crystal's structure and ground state.", "DFT often gives a metal weak moments that the real one lacks, so this one's may not be real."]}, "run_times": {"this_property": ["Our DFT code, r²SCAN single point with Bader charges (18 atoms, 288 k-points, spin-polarised): 86 s on 16 vCPUs (AMD EPYC)."]}}